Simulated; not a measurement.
{"formula": "LaPd2P", "space_group": "Cmcm", "property": "relaxed structure and formation energy", "method": {"name": "r²SCAN", "program": "dft", "known_error": "On compounds other than oxides and halides in our tests, it missed measured formation enthalpies by 0.06 eV per atom and volumes by 1.6% on average. Its competing phases and elements may have used any of our builds. Put on one zero, their energies agreed within 0.13 meV per atom in nine of ten, but about one magnetic run in fifty ended in another state."}, "notes": ["A learned potential took the relaxation's first steps, and DFT finished it. No distortion of lower symmetry was looked for, except any that an order of spins or orbitals brings, so the crystal may be unstable against one.", "The hull is built from a list of measured and predicted phases of these elements, in the same method. Most of those were relaxed by a learned potential and then loosely by DFT, which in a few left the potential's cell as it was.", "In our tests the cohesive energies of 22 transition metals missed by 0.4 eV per atom on average, and a compound carries its elements' errors in proportion.", "The states at the Fermi level are averaged over about 0.1 eV.", "A label such as Pd1 counts that element's sites, in the structure's order.", "The formation energy is relative to double hcp La, fcc Pd (ferromagnetic in r²SCAN, unlike the real metal; the moments lower that metal by about 10 meV per Pd atom) and black P (measured enthalpies usually start from red P or else from white P, which lies higher).", "Our list of phases has no other structure of this formula, so none was compared."], "values": {"formation_energy_eV_per_atom": -1.035, "energy_above_hull_meV_per_atom": 122, "cohesive_energy_eV_per_atom": 4.91, "band_gap_eV": 0.0, "states_at_fermi_level_per_eV_per_atom": 0.66, "unenhanced_sommerfeld_coefficient_mJ_per_K2_per_mol_of_atoms": 1.56, "density_g_per_cm3": 8.08, "volume_Å3_per_atom": 19.66, "magnetic_order": "none", "dimensions_of_bonding": 3, "is_polar": false, "nearest_neighbours_Å": {"Pd–P": 2.38, "La–Pd": 3.14}, "neighbours": {"La": "10 Pd at 3.14 to 3.53 Å and 4 P at 3.17 Å [1 more P at 3.96 Å]", "Pd1": "1 P at 2.38 Å, 2 Pd at 2.71 Å and 6 La (4 at 3.14 and 2 at 3.53 Å)", "Pd2": "4 P (2 at 2.44 and 2 at 2.50 Å), 4 Pd at 2.92 Å and 4 La (2 at 3.30 and 2 at 3.35 Å) [PdP₄ tetrahedron, angles 108 to 115°]", "P": "5 Pd (1 at 2.38, 2 at 2.44 and 2 at 2.50 Å) and 4 La at 3.17 Å"}, "lowest_mixture_of_other_formulas": [{"formula": "LaPd3P", "space_group": "Aea2", "share_of_atoms": 0.625, "formation_energy_eV_per_atom": -0.986, "structure_is_by_analogy": true}, {"formula": "LaPdP", "space_group": "P6_3/mmc", "share_of_atoms": 0.375, "formation_energy_eV_per_atom": -1.442, "structure_is_from": "the Materials Project"}], "energy_above_that_mixture_meV_per_atom": 122}, "structure": {"cell": {"a": 4.106, "b": 18.438, "c": 4.155}, "sites": [["La", "4c", 0, 0.1089, 0.25], ["Pd", "4c", 0, 0.4529, 0.25], ["Pd", "4c", 0, 0.7522, 0.25], ["P", "4c", 0, 0.3237, 0.25]], "relaxed_in": "r²SCAN", "before_relaxation": {"source": "a calculated one from the Alexandria database", "space_group": "Cmcm", "cell": {"a": 4.102, "b": 18.54, "c": 4.175}, "sites": [["La", "4c", 0, 0.1094, 0.25], ["Pd", "4c", 0, 0.4529, 0.25], ["Pd", "4c", 0, 0.7517, 0.25], ["P", "4c", 0, 0.324, 0.25]]}}, "notes_on_the_results": {"notes": ["Through its 4 P, La shares edges with 4 La and 4 Pd, and corners with 4 La (La–P–La 134°) and 12 Pd. Through its 1 P, Pd1 shares corners with 4 La and 4 Pd (Pd–P–Pd 123 to 124°). Through its 4 P, Pd2 shares edges with 4 La and 4 Pd, and corners with 8 La and 8 Pd (Pd–P–Pd 112 to 124°).", "No lower state came from starting with parallel or opposed spins."]}, "run_times": {"relaxation_and_ground_state": ["The learned potential PET-MAD, first guess at the structure, which DFT may not use (8 atoms): 12 s on 4 vCPUs (Intel Xeon).", "r²SCAN single point, 9 runs (8 atoms): from 11 s (200 k-points, light settings) to 32 s (200 k-points, spin-polarised, light settings) on 4 vCPUs (AMD EPYC), summing to 2.6 min.", "r²SCAN single point, 4 runs (16 atoms, spin-polarised, light settings): from 13 s (120 k-points) to 23 s (144 k-points) on 16 vCPUs (AMD EPYC), summing to 67 s.", "r²SCAN relaxation (8 atoms, 270 k-points, 6 steps): 10 s on 16 vCPUs (AMD EPYC).", "r²SCAN single point with band energies (8 atoms, 320 k-points, bands at 254 k-points): 10 s on 16 vCPUs (AMD EPYC).", "Together these used 34 vCPU-minutes."]}}